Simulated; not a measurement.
{"formula": "SrCaZnF6", "space_group": "P-31c", "property": "lattice thermal conductivity", "of": {"temperature_K": 300}, "method": {"name": "the phonons' Boltzmann equation with three-phonon, four-phonon and isotope scattering, and wave-like tunnelling between branches, on forces from r²SCAN", "program": "The DFT code, phono3py 4.13 and FourPhonon 1.3, with our own scripts for the force constants", "known_error": "In our test of r²SCAN near 300 K on 7 crystals with such strongly damped phonons, it was typically a factor of 1.4 from the measured value, and mostly too low."}, "notes": ["The crystal is taken as perfectly ordered, and any mixing of its elements on one kind of site, as in a solid solution, would usually lower the conductivity, and greatly if their masses differ widely.", "The conductivity is a mean over directions, for the perfect lattice as it is at 0 K, whether or not that survives to this temperature.", "The force constants were fitted to the forces in 78 randomly displaced supercells, with Born charges found by perturbation theory with r²SCAN.", "The strongest bonds set the cubic forces' share, which says little of a loosely held atom.", "The carriers' medians are weighted by the heat that each mode carries, and that of the free path needn't be the product of the other two. These medians follow whichever modes still carry the heat, so more scattering can raise them.", "Branches are counted from the lowest at each wavevector.", "The phonons' mesh has 405 wavevectors, and a listed mode's share of the heat is that of all its equivalent wavevectors together. The modes nearest Γ also stand for the longer waves that the mesh misses, so their shares, and those of the lowest frequencies, depend on the mesh.", "Tunnelling between branches is in the conductivity, and is left out of the shares of the heat and of the medians.", "Wavevectors q are in the reciprocal axes of the conventional cell.", "The remaining notes are on the crystal's structure and ground state.", "The gap of a halide in r²SCAN is typically 25 to 35% too narrow, by our tests."], "caution": "Some of these results are doubtful; see the notes after them.", "structure": {"cell": {"a": 5.608, "c": 10.222}, "sites": [["Sr", "2b", 0, 0, 0], ["Ca", "2c", "1/3", "2/3", 0.25], ["Zn", "2d", "2/3", "1/3", 0.25], ["F", "12i", 0.028, 0.3667, 0.6395]], "relaxed_in": "r²SCAN", "starting_structure": "a calculated one from the Alexandria database"}, "values": {"conductivity_W_per_m_K": 2.2, "conductivity_by_axis_W_per_m_K": {"a": 2.2, "b": 2.2, "c": 2.2}, "isotopically_pure_conductivity_W_per_m_K": 2.2, "conductivity_in_100_nm_grains_W_per_m_K": 1.9, "conductivity_by_axis_within_one_100_nm_grain_W_per_m_K": {"a": 1.9, "b": 1.9, "c": 1.8}, "frequency_below_which_heat_is_carried_in_100_nm_grains_cm-1": {"50%": 51, "90%": 178}, "percent_of_heat_by_the_lowest_three_branches_in_100_nm_grains": 59, "lattice_thermal_diffusivity_mm2_per_s": 0.92, "isochoric_heat_capacity_MJ_per_m3_K": 2.37, "heat_carriers": {"median_free_path_nm": 12, "median_speed_km_per_s": 2.5, "median_lifetime_ps": 4.1, "percent_of_heat_capacity_that_carries_half_the_heat": 1.0}, "frequency_below_which_heat_is_carried_cm-1": {"50%": 44, "90%": 147}, "percent_of_heat_by_frequency_cm-1": {"0 to 25": 19, "25 to 50": 38, "50 to 75": 16, "75 to 100": 7, "100 to 125": 6, "125 to 150": 4, "150 to 175": 2, "175 to 200": 2, "200 to 225": 2, "over 225": 4}, "percent_of_heat_by_branch": {"1": 29, "2": 22, "3": 14, "4": 5, "5": 3, "6": 2, "7 to 54": 24}, "modes_that_carry_the_most_heat": [{"branch": 1, "at": "q = (1/9, 0, 1/5)", "equivalent_wavevectors": 12, "frequency_cm-1": 20, "speed_km_per_s": 2.5, "lifetime_ps": 27, "percent_of_heat": 6.9}, {"branch": 2, "at": "q = (1/9, 0, 1/5)", "equivalent_wavevectors": 12, "frequency_cm-1": 27, "speed_km_per_s": 3.2, "lifetime_ps": 17, "percent_of_heat": 6.8}, {"branch": 3, "at": "q = (1/9, 0, 0)", "equivalent_wavevectors": 6, "frequency_cm-1": 40, "speed_km_per_s": 5.2, "lifetime_ps": 5.3, "percent_of_heat": 3.9}, {"branch": 2, "at": "q = (1/9, 0, 0)", "equivalent_wavevectors": 6, "frequency_cm-1": 25, "speed_km_per_s": 3.0, "lifetime_ps": 14, "percent_of_heat": 3.2}, {"branch": 1, "at": "q = (1/9, 0, 0)", "equivalent_wavevectors": 6, "frequency_cm-1": 17, "speed_km_per_s": 2.1, "lifetime_ps": 25, "percent_of_heat": 2.8}, {"branch": 2, "at": "q = (1/9, 0, 2/5)", "equivalent_wavevectors": 12, "frequency_cm-1": 44, "speed_km_per_s": 3.4, "lifetime_ps": 7.1, "percent_of_heat": 2.5}, {"branch": 3, "at": "q = (1/9, 0, 1/5)", "equivalent_wavevectors": 12, "frequency_cm-1": 51, "speed_km_per_s": 4.1, "lifetime_ps": 2.8, "percent_of_heat": 2.4}, {"branch": 1, "at": "q = (0, 0, 1/5)", "equivalent_wavevectors": 2, "frequency_cm-1": 21, "speed_km_per_s": 3.1, "lifetime_ps": 32, "percent_of_heat": 2.4}], "heat_capacity_weighted_anharmonic_linewidth_percent_of_frequency": 4.3, "cubic_forces_at_classical_thermal_displacements_percent_of_harmonic": 25, "four_phonon_percent_of_heat_carrying_phonons_scattering": 12, "tunnelling_percent_of_conductivity": 21}, "ground_state": {"method": "r²SCAN", "program": "dft", "energy_above_hull_meV_per_atom": 72, "magnetic_order": "none"}, "notes_on_the_results": {"notes": ["The conductivity would be 12% higher without four-phonon scattering, and 2% lower in the relaxation-time approximation.", "Our own correction for the longest sound waves, which phono3py's mesh samples poorly, gives 10% of the conductivity.", "The grains' walls are taken to scatter every phonon. The conductivity in grains includes 0.47 W/(m K) of tunnelling, which was calculated again with the walls' scattering added to the modes' widths. The values by axis within one grain include tunnelling.", "Tunnelling isn't calculated again for the mean values without four-phonon scattering and with one isotope of each element, but is held at 0.47 W/(m K).", "By the fitted force constants, the lowest optical mode at Γ is 60 cm⁻¹, with 63% of its kinetic energy on F and 23% on Sr; and the lowest mode of the waves that double the cell, at M, is 1 cm⁻¹, with 48% of its kinetic energy on Sr, 25% on F and 21% on Ca. Under 40 cm⁻¹ the fit can be off by tens of cm⁻¹, and can hide a weak instability. A mode can be low because its atoms are heavy, so these shares needn't show which atom is held most loosely.", "At 300 K its phonons are strongly damped. Heat then also shifts their frequencies, which is left out, and can change the value by a third or more.", "The fitted force constants give no imaginary phonon.", "Its harmonic spectrum, by frozen waves, leaves it unsettled whether any mode is imaginary. The lowest came out at 2i cm⁻¹ at M."]}, "run_times": {"this_property": ["Drawing of randomly displaced supercells: 2 s on 4 vCPUs (AMD EPYC).", "r²SCAN single point, 62 runs: from 7 s (90 atoms, 2 k-points) to 22 s (90 atoms, 2×2×2 k-mesh) on 16 vCPUs (AMD EPYC), summing to 12 min.", "r²SCAN single point, 20 runs: from 14 s (54 atoms, 3 k-points) to 23 s (72 atoms, 3 k-points) on 4 vCPUs (AMD EPYC), summing to 6.3 min.", "r²SCAN DFPT permittivity and Born charges with their ground state (18 atoms, 48 k-points, further k-points of its own for the field's response): 16 s on 16 vCPUs (AMD EPYC).", "phono3py and FourPhonon, phonon Boltzmann transport with three-phonon scattering and randomly sampled four-phonon processes, after a fit of force constants to given forces (18 atoms, 405 three-phonon q-points): 3.5 min on 16 vCPUs (AMD EPYC).", "Together these used 4.6 vCPU-hours."]}}